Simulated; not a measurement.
{"formula": "Ba4AsS2Br", "space_group": "P2/m", "property": "spin–orbit splittings at the band edges", "method": {"name": "r²SCAN with spin–orbit coupling", "program": "dft", "known_error": "In our tests on 11 semiconductors with no atom heavier than tellurium, r²SCAN's split-off energies were typically 5% under the measured ones (in Carrier and Wei, arXiv:cond-mat/0403409), while its gaps are usually too narrow, and its spin splittings have had only one test against measurement (Sakano et al., arXiv:1205.3005)."}, "notes": ["The bands, and so the gap, were made self-consistent with spin–orbit coupling, with no atom moved.", "The crystal has an inversion, which with time reversal keeps every level twofold, so no band's spins are split."], "caution": "The crystal's structure or ground state is in some doubt; see the notes after the results.", "structure": {"cell": {"a": 7.989, "b": 4.633, "c": 7.975, "beta": 108.92}, "sites": [["Ba", "2m", 0.2676, 0, 0.7694], ["Ba", "2n", 0.2561, 0.5, 0.2425], ["As", "1a", 0, 0, 0], ["S", "1e", 0.5, 0.5, 0], ["S", "1g", 0.5, 0, 0.5], ["Br", "1f", 0, 0.5, 0.5]], "relaxed_in": "r²SCAN+rVV10", "starting_structure": "a calculated one from the Alexandria database"}, "values": {"r²SCAN_gap_without_the_coupling_eV": 0.59, "r²SCAN_gap_with_the_coupling_eV": 0.56, "valence_top_at": "Γ", "conduction_bottom_at": "Γ", "valence_spin_splitting_meV": 0, "valence_spin_splitting_coefficient_α_eV_Å": 0, "conduction_spin_splitting_meV": 0, "conduction_spin_splitting_coefficient_α_eV_Å": 0}, "ground_state": {"method": "r²SCAN+rVV10", "program": "dft", "energy_above_hull_meV_per_atom": 34, "magnetic_order": "none"}, "notes_on_the_results": {"notes": ["Without the coupling, neither edge is a threefold level that lies clear of the other bands, so no split-off energy is given.", "The remaining notes are on the crystal's structure and ground state.", "At its size, the gap in r²SCAN+rVV10 is typically 20 to 40% too narrow, by our tests, and can be under half the real one."]}, "run_times": {"this_property": ["r²SCAN single point, 2 runs (8 atoms): 12 s (32 k-points) and 21 s (128 k-points) on 4 vCPUs (Intel Xeon).", "r²SCAN single point with band energies (8 atoms, 80 k-points, bands at 137 k-points): 22 s on 16 vCPUs (Intel Xeon).", "r²SCAN single point with band energies (8 atoms, 80 k-points, bands at 5 k-points): 9 s on 4 vCPUs (Intel Xeon).", "r²SCAN+SOC single point with band energies (8 atoms, 54 k-points, with a search for the band edges over many further k-points): 11 s on 16 vCPUs (Intel Xeon).", "Together these used 12 vCPU-minutes."]}}